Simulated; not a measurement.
{"material": "Pb(001) on Nb-ended Nb₂AlC(0001) (211 MAX structure)", "family": "metal films on conducting carbides and nitrides", "design": {"metal": "Pb(001)", "substrate": "Nb2AlC(0001):Nb"}, "interface": "Pb(001) on Nb-ended Nb₂AlC(0001) (211 MAX structure)", "metal_structure": "fcc", "model": "A clean film on a clean face, at 0 K. It is strained to a common cell with at least six of its atoms to a layer, and never to a smaller one or a multiple of that, even where the two lattices match, so it usually meets the face at many different sites. The work of adhesion is the work to part them, or twice the metal's surface energy if that is less. The contact angle follows from it by the Young–Dupré equation.", "method": "r²SCAN+rVV10 with PAW at 450 eV, in the DFT code. The learned potential PET-MAD searched for the face's reconstruction and the film's placing, and DFT relaxed the lowest that it found, with the ceramic's lower half held and the film's outer layers rigid. There is no dipole correction. Each material's crystal and surface energy, and an insulator's band edges, were calculated once beforehand, and aren't among this design's timed runs.", "check_against_measurements": {"summary": "The work of adhesion was compared with published wetting, mostly read at second hand (Samsonov 1980, Xiao 1996, Nicholas 1998, Frage 2002, and others). Nearly all is of liquid drops, whose works were divided by 0.78, the median ratio of the liquids' measured tensions to the calculated surface energies. Only six pairs on these crystals were scored, too few for a verdict. Changes between Ag, Cu, Co and Ni on TiN were 0.89 J/m² off, against 1.68 for predicting none. The one change of substrate was 2.7 J/m² off, against a single doubtful angle for Co on ZrN, so the least change is supported only for a change of metal. On TiN and TiC, Ag, Cu, Co and Sn came out 0.5 to 1.2 J/m² too high. Pairs that reacted in the laboratory or were disputed were left out, though some are allowed here, such as Co on TiC. The angle was not scored, and the height is unchecked. Those six are all on the rock salt structure. Two that were found later, Cu on Mo₂C and Ag on Ti₂SnC, were missed by 0.1 and 0.2 J/m². The second was calculated to wet fully, so its value is just twice silver's surface energy. The other structures are unchecked, as are films of Sb, Bi and compounds.", "properties": {"work of adhesion": {"bar": "missed, with an error in a change of 1.30 J/m² where at most 0.45 was allowed, on 4 independent changes where 8 were needed", "least_change_taken_as_resolved": "1.5 J/m²"}}}, "warnings": ["This face's ending names its highest atoms, or an ionic crystal's highest cation, which needn't make up its whole outer plane."], "caution": "Some of these results are doubtful; see the notes after them.", "work_of_adhesion_J_per_m2": 0.93, "work_to_part_J_per_m2": 2.57, "work_to_part_before_sides_relax_J_per_m2": 2.91, "work_to_part_by_PET_MAD_J_per_m2": 2.18, "given_back_as_sides_relax_J_per_m2": {"film": 0.3, "ceramic": 0.03}, "contact_angle_degrees": 0, "metal_surface_energy_J_per_m2": 0.47, "ceramic_surface_energy_mean_of_both_faces_J_per_m2": 2.66, "first_layer_above_highest_ceramic_atom_angstrom": 2.43, "first_layer_to_nearest_ceramic_atom": {"Pb–Nb": {"least_angstrom": 2.89, "mean_angstrom": 2.95, "film_atoms": 8, "film_atoms_near_the_least": 8, "near_means_within_angstrom": 0.35}, "Pb–C": {"least_angstrom": 3.69, "mean_angstrom": 3.87, "film_atoms": 8, "film_atoms_near_the_least": 7, "near_means_within_angstrom": 0.35}, "Pb–Al": {"least_angstrom": 7.3, "mean_angstrom": 7.36, "film_atoms": 8, "film_atoms_near_the_least": 8, "near_means_within_angstrom": 0.35}}, "in_the_top_angstrom_of_a_cell_of_the_bare_face": "1 Nb", "area_angstrom2": 99.8, "film_principal_strains": [0.0564, -0.0376], "angle_as_laid_between_film_shortest_in_plane_bond_and_face_shortest_repeat_degrees": 5.2, "k_mesh": [3, 2, 1], "crystals": ["Nb₂AlC is indexed in P63/mmc, with a = 3.099 Å, c = 13.924 Å, as DFT relaxed it. It started from the Materials Project's entry mp-996162, which PET-MAD relaxed first."], "structure_relaxed_by_PET_MAD": {"cell_angstrom": [[6.198, 5.368, 0.0], [-6.198, 10.735, 0.0], [0.0, 0.0, 33.063]], "elements": ["Nb", "Nb", "Nb", "Nb", "Nb", "Nb", "Nb", "Nb", "Nb", "Nb", "Nb", "Nb", "C", "C", "C", "C", "C", "C", "C", "C", "C", "C", "C", "C", "Nb", "Nb", "Nb", "Nb", "Nb", "Nb", "Nb", "Nb", "Nb", "Nb", "Nb", "Nb", "Al", "Al", "Al", "Al", "Al", "Al", "Al", "Al", "Al", "Al", "Al", "Al", "Nb", "Nb", "Nb", "Nb", "Nb", "Nb", "Nb", "Nb", "Nb", "Nb", "Nb", "Nb", "C", "C", "C", "C", "C", "C", "C", "C", "C", "C", "C", "C", "Nb", "Nb", "Nb", "Nb", "Nb", "Nb", "Nb", "Nb", "Nb", "Nb", "Nb", "Nb", "Al", "Al", "Al", "Al", "Al", "Al", "Al", "Al", "Al", "Al", "Al", "Al", "Pb", "Pb", "Pb", "Pb", "Pb", "Pb", "Pb", "Pb", "Pb", "Pb", "Pb", "Pb", "Pb", "Pb", "Pb", "Pb", "Pb", "Pb", "Pb", "Pb", "Pb", "Pb", "Pb", "Pb", "Pb", "Pb", "Pb", "Pb", "Pb", "Pb", "Pb", "Pb"], "positions_angstrom": [[1.545, 11.642, 17.143], [-3.1, 8.962, 17.16], [-1.53, 11.628, 17.227], [3.045, 8.934, 17.196], [-1.569, 6.273, 17.244], [0.003, 8.947, 17.137], [4.617, 6.265, 17.242], [0.027, 3.555, 17.265], [1.55, 6.261, 17.174], [0.025, 14.327, 17.213], [-4.636, 11.617, 17.181], [3.127, 3.58, 17.188], [-4.637, 8.072, 15.942], [-3.073, 10.754, 15.937], [-1.51, 13.427, 15.97], [-3.094, 5.353, 15.982], [-1.562, 8.036, 15.954], [-0.008, 10.748, 15.916], [-1.558, 2.685, 16.032], [-0.019, 5.35, 16.019], [1.532, 8.043, 15.933], [-6.221, 10.75, 15.997], [1.552, 2.686, 15.987], [3.101, 5.349, 15.967], [-3.095, 7.143, 14.69], [-1.548, 9.838, 14.685], [0.008, 12.541, 14.689], [-1.545, 4.458, 14.731], [-0.01, 7.132, 14.7], [1.556, 9.835, 14.688], [-0.01, 1.8, 14.727], [1.536, 4.467, 14.717], [3.106, 7.148, 14.716], [-4.654, 9.86, 14.696], [-3.091, 12.544, 14.706], [4.657, 4.486, 14.71], [1.548, 11.63, 12.442], [-3.105, 8.947, 12.448], [-1.553, 11.638, 12.448], [3.11, 8.941, 12.452], [-1.552, 6.243, 12.449], [-0.0, 8.936, 12.446], [4.65, 6.268, 12.452], [-0.008, 3.578, 12.455], [1.551, 6.257, 12.453], [-0.004, 14.326, 12.446], [-4.654, 11.647, 12.454], [3.096, 3.588, 12.453], [-3.099, 7.157, 10.206], [-1.55, 9.84, 10.206], [0.0, 12.524, 10.206], [-1.55, 4.473, 10.206], [0.0, 7.157, 10.206], [1.55, 9.84, 10.206], [0.0, 1.789, 10.206], [1.55, 4.473, 10.206], [3.099, 7.157, 10.206], [-4.648, 9.84, 10.206], [-3.099, 12.524, 10.206], [4.648, 4.473, 10.206], [-4.647, 8.052, 8.96], [-3.098, 10.736, 8.96], [-1.548, 13.419, 8.96], [-3.098, 5.368, 8.96], [-1.548, 8.052, 8.96], [0.001, 10.736, 8.96], [-1.548, 2.684, 8.96], [0.001, 5.368, 8.96], [1.551, 8.052, 8.96], [-6.197, 10.736, 8.96], [1.551, 2.684, 8.96], [3.1, 5.368, 8.96], [1.552, 11.631, 7.708], [-3.096, 8.947, 7.708], [-1.547, 11.631, 7.708], [3.102, 8.947, 7.708], [-1.547, 6.263, 7.708], [0.003, 8.947, 7.708], [4.651, 6.263, 7.708], [0.003, 3.58, 7.708], [1.552, 6.263, 7.708], [0.003, 14.315, 7.708], [-4.646, 11.631, 7.708], [3.102, 3.58, 7.708], [-3.099, 7.157, 5.5], [-1.549, 9.841, 5.5], [0.0, 12.524, 5.5], [-1.549, 4.473, 5.5], [0.0, 7.157, 5.5], [1.55, 9.841, 5.5], [0.0, 1.789, 5.5], [1.55, 4.473, 5.5], [3.099, 7.157, 5.5], [-4.648, 9.841, 5.5], [-3.099, 12.524, 5.5], [4.649, 4.473, 5.5], [2.713, 12.834, 19.711], [0.473, 10.431, 19.606], [6.261, 12.605, 19.646], [0.085, 17.249, 19.714], [-1.205, 13.828, 19.779], [3.119, 16.188, 19.722], [-1.765, 20.135, 19.658], [2.106, 20.762, 19.669], [5.027, 13.207, 22.562], [3.544, 10.019, 22.598], [2.061, 6.662, 22.354], [3.577, 18.036, 22.45], [1.959, 14.61, 22.468], [0.393, 11.279, 22.59], [0.553, 19.567, 22.273], [-1.05, 16.125, 22.493], [2.646, 12.399, 25.087], [1.096, 9.044, 25.087], [5.744, 11.057, 25.087], [1.096, 17.095, 25.087], [-0.454, 13.741, 25.087], [4.195, 15.754, 25.087], [-2.003, 18.437, 25.087], [2.646, 20.45, 25.087], [4.97, 13.405, 27.564], [3.42, 10.05, 27.564], [1.871, 6.696, 27.564], [3.42, 18.102, 27.564], [1.871, 14.747, 27.564], [0.321, 11.392, 27.564], [0.321, 19.444, 27.564], [-1.228, 16.089, 27.564]]}, "structure_relaxed_by_DFT": {"cell_angstrom": [[6.198, 5.368, 0.0], [-6.198, 10.735, 0.0], [0.0, 0.0, 33.063]], "elements": ["Nb", "Nb", "Nb", "Nb", "Nb", "Nb", "Nb", "Nb", "Nb", "Nb", "Nb", "Nb", "C", "C", "C", "C", "C", "C", "C", "C", "C", "C", "C", "C", "Nb", "Nb", "Nb", "Nb", "Nb", "Nb", "Nb", "Nb", "Nb", "Nb", "Nb", "Nb", "Al", "Al", "Al", "Al", "Al", "Al", "Al", "Al", "Al", "Al", "Al", "Al", "Nb", "Nb", "Nb", "Nb", "Nb", "Nb", "Nb", "Nb", "Nb", "Nb", "Nb", "Nb", "C", "C", "C", "C", "C", "C", "C", "C", "C", "C", "C", "C", "Nb", "Nb", "Nb", "Nb", "Nb", "Nb", "Nb", "Nb", "Nb", "Nb", "Nb", "Nb", "Al", "Al", "Al", "Al", "Al", "Al", "Al", "Al", "Al", "Al", "Al", "Al", "Pb", "Pb", "Pb", "Pb", "Pb", "Pb", "Pb", "Pb", "Pb", "Pb", "Pb", "Pb", "Pb", "Pb", "Pb", "Pb", "Pb", "Pb", "Pb", "Pb", "Pb", "Pb", "Pb", "Pb", "Pb", "Pb", "Pb", "Pb", "Pb", "Pb", "Pb", "Pb"], "positions_angstrom": [[1.545, 11.643, 17.134], [-3.098, 8.964, 17.123], [-1.54, 11.644, 17.173], [3.051, 8.924, 17.152], [-1.558, 6.267, 17.187], [0.009, 8.958, 17.123], [4.614, 6.249, 17.186], [0.019, 3.556, 17.194], [1.574, 6.277, 17.142], [0.026, 14.33, 17.162], [-4.623, 11.627, 17.135], [3.122, 3.573, 17.149], [-4.637, 8.061, 15.924], [-3.078, 10.746, 15.912], [-1.519, 13.429, 15.936], [-3.1, 5.358, 15.961], [-1.552, 8.045, 15.941], [-0.001, 10.743, 15.912], [-1.557, 2.679, 15.988], [0.002, 5.36, 15.986], [1.526, 8.05, 15.903], [-6.205, 10.747, 15.961], [1.558, 2.684, 15.946], [3.097, 5.344, 15.928], [-3.09, 7.146, 14.682], [-1.544, 9.844, 14.667], [0.005, 12.53, 14.677], [-1.546, 4.463, 14.712], [-0.009, 7.14, 14.685], [1.552, 9.839, 14.667], [-0.008, 1.796, 14.702], [1.545, 4.467, 14.693], [3.098, 7.151, 14.69], [-4.647, 9.849, 14.674], [-3.091, 12.53, 14.678], [4.655, 4.478, 14.684], [1.55, 11.631, 12.434], [-3.1, 8.945, 12.44], [-1.545, 11.63, 12.436], [3.112, 8.943, 12.443], [-1.548, 6.243, 12.442], [0.005, 8.934, 12.436], [4.654, 6.264, 12.442], [-0.004, 3.578, 12.447], [1.558, 6.264, 12.442], [0.0, 14.318, 12.437], [-4.648, 11.645, 12.443], [3.101, 3.589, 12.442], [-3.099, 7.157, 10.206], [-1.55, 9.84, 10.206], [0.0, 12.524, 10.206], [-1.55, 4.473, 10.206], [0.0, 7.157, 10.206], [1.55, 9.84, 10.206], [0.0, 1.789, 10.206], [1.55, 4.473, 10.206], [3.099, 7.157, 10.206], [-4.648, 9.84, 10.206], [-3.099, 12.524, 10.206], [4.648, 4.473, 10.206], [-4.647, 8.052, 8.96], [-3.098, 10.736, 8.96], [-1.548, 13.419, 8.96], [-3.098, 5.368, 8.96], [-1.548, 8.052, 8.96], [0.001, 10.736, 8.96], [-1.548, 2.684, 8.96], [0.001, 5.368, 8.96], [1.551, 8.052, 8.96], [-6.197, 10.736, 8.96], [1.551, 2.684, 8.96], [3.1, 5.368, 8.96], [1.552, 11.631, 7.708], [-3.096, 8.947, 7.708], [-1.547, 11.631, 7.708], [3.102, 8.947, 7.708], [-1.547, 6.263, 7.708], [0.003, 8.947, 7.708], [4.651, 6.263, 7.708], [0.003, 3.58, 7.708], [1.552, 6.263, 7.708], [0.003, 14.315, 7.708], [-4.646, 11.631, 7.708], [3.102, 3.58, 7.708], [-3.099, 7.157, 5.5], [-1.549, 9.841, 5.5], [0.0, 12.524, 5.5], [-1.549, 4.473, 5.5], [0.0, 7.157, 5.5], [1.55, 9.841, 5.5], [0.0, 1.789, 5.5], [1.55, 4.473, 5.5], [3.099, 7.157, 5.5], [-4.648, 9.841, 5.5], [-3.099, 12.524, 5.5], [4.649, 4.473, 5.5], [2.893, 12.674, 19.685], [0.301, 10.557, 19.585], [6.371, 12.679, 19.578], [0.083, 17.334, 19.621], [-1.289, 13.793, 19.683], [3.076, 16.105, 19.619], [-1.71, 20.254, 19.591], [1.979, 20.646, 19.638], [4.979, 13.223, 22.406], [3.435, 9.975, 22.47], [1.94, 6.584, 22.289], [3.512, 18.079, 22.377], [1.995, 14.854, 22.392], [0.339, 11.318, 22.56], [0.412, 19.495, 22.21], [-1.124, 16.115, 22.362], [2.652, 12.389, 24.909], [1.103, 9.034, 24.909], [5.751, 11.047, 24.909], [1.103, 17.085, 24.909], [-0.447, 13.73, 24.909], [4.202, 15.743, 24.909], [-1.996, 18.427, 24.909], [2.652, 20.44, 24.909], [4.976, 13.395, 27.386], [3.427, 10.04, 27.386], [1.878, 6.686, 27.386], [3.427, 18.092, 27.386], [1.878, 14.737, 27.386], [0.328, 11.382, 27.386], [0.328, 19.434, 27.386], [-1.222, 16.079, 27.386]]}, "work_of_adhesion_is_capped": "The calculated work to part is larger than the metal's own work of cohesion, so the work of adhesion is the latter. The work to part is the interface's, and a margin of under about 0.1 J/m² doesn't settle which would break first.", "notes_on_the_results": {"warnings": ["The first layer's atoms have moved sideways against one another by 0.9 Å in rms, so that layer has turned or rearranged under the rest of the film, and the results are for that structure. In PET-MAD this placing takes 2.18 J/m² to part, against a median of 2.15 for all 16."]}, "run_times": ["search of a film's placings with PET-MAD (128 atoms): 71 s on 16 vCPUs (Intel Xeon).", "r²SCAN+rVV10 relaxation of a slab, 6 runs (32 to 128 atoms): 57 to 1,215 s each on 16 vCPUs (AMD EPYC, Intel Xeon)."]}